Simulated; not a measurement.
{"formula": "ZnAl2O4", "space_group": "Fd-3m", "property": "permittivity and refractive index", "units": {}, "notes": ["The starting structure is a measured one from the Crystallography Open Database, with 14 atoms in the primitive cell.", "A method without structure_from relaxed the crystal itself. Its time sums all of its runs on this crystal, with any search of magnetic orders. A method with structure_from starts from that ground state, whose runs its time leaves out, and so does one with relaxed_again_from, which then relaxes the crystal by its own method. Runs on elements and free atoms, which many crystals share, are mostly left out too. Machines differ, so like runs' times can differ severalfold. K-points are counted before symmetry."], "calculated": {"the local density approximation": [{"method": "LDA", "program": "our DFT code", "structure_from": "LDA", "calculation": "the dielectric response", "qualified_as": {"refractive index": "of the electrons alone, at long wavelengths", "birefringence": "of the electrons alone, at long wavelengths; in size"}, "values": {"static permittivity": 8.62, "electronic permittivity": 3.43, "refractive index": 1.85, "birefringence": 0.0}, "vCPU_hours": 0.099, "longest_run": "Our DFT code, LDA DFPT Γ-point phonons, permittivity and Born charges with their ground state (14 atoms, 4×4×4 k-mesh, 4×4×4 k-mesh for the field's response in a reduced basis): 89 s on 4 vCPUs (AMD EPYC)"}], "GGAs": [{"method": "BLYP", "program": "our DFT code", "structure_from": "BLYP", "calculation": "the dielectric response", "qualified_as": {"refractive index": "of the electrons alone, at long wavelengths", "birefringence": "of the electrons alone, at long wavelengths; in size"}, "values": {"static permittivity": 9.83, "electronic permittivity": 3.42, "refractive index": 1.85, "birefringence": 0.0}, "vCPU_hours": 0.11, "longest_run": "Our DFT code, BLYP DFPT Γ-point phonons, permittivity and Born charges with their ground state (14 atoms, 4×4×4 k-mesh, 4×4×4 k-mesh for the field's response in a reduced basis): 1.7 min on 4 vCPUs (AMD EPYC)"}, {"method": "PBE", "program": "our DFT code", "structure_from": "PBE", "calculation": "the dielectric response", "qualified_as": {"refractive index": "of the electrons alone, at long wavelengths", "birefringence": "of the electrons alone, at long wavelengths; in size"}, "values": {"static permittivity": 9.49, "electronic permittivity": 3.48, "refractive index": 1.87, "birefringence": 0.0}, "vCPU_hours": 0.053, "longest_run": "Our DFT code, PBE DFPT Γ-point phonons, permittivity and Born charges with their ground state (14 atoms, 4×4×4 k-mesh, 4×4×4 k-mesh for the field's response in a reduced basis): 48 s on 4 vCPUs (Intel Xeon)"}, {"method": "PBEsol", "program": "our DFT code", "structure_from": "PBEsol", "calculation": "the dielectric response", "qualified_as": {"refractive index": "of the electrons alone, at long wavelengths", "birefringence": "of the electrons alone, at long wavelengths; in size"}, "values": {"static permittivity": 9.02, "electronic permittivity": 3.49, "refractive index": 1.87, "birefringence": 0.0}, "vCPU_hours": 0.079, "longest_run": "Our DFT code, PBEsol DFPT Γ-point phonons, permittivity and Born charges with their ground state (14 atoms, 4×4×4 k-mesh, 4×4×4 k-mesh for the field's response in a reduced basis): 71 s on 4 vCPUs (AMD EPYC)"}, {"method": "revPBE", "program": "our DFT code", "structure_from": "revPBE", "calculation": "the dielectric response", "qualified_as": {"refractive index": "of the electrons alone, at long wavelengths", "birefringence": "of the electrons alone, at long wavelengths; in size"}, "values": {"static permittivity": 9.79, "electronic permittivity": 3.49, "refractive index": 1.87, "birefringence": 0.0}, "vCPU_hours": 0.081, "longest_run": "Our DFT code, revPBE DFPT Γ-point phonons, permittivity and Born charges with their ground state (14 atoms, 4×4×4 k-mesh, 4×4×4 k-mesh for the field's response in a reduced basis): 73 s on 4 vCPUs (AMD EPYC)"}, {"method": "RPBE", "program": "our DFT code", "structure_from": "RPBE", "calculation": "the dielectric response", "qualified_as": {"refractive index": "of the electrons alone, at long wavelengths", "birefringence": "of the electrons alone, at long wavelengths; in size"}, "values": {"static permittivity": 9.9, "electronic permittivity": 3.49, "refractive index": 1.87, "birefringence": 0.0}, "vCPU_hours": 0.072, "longest_run": "Our DFT code, RPBE DFPT Γ-point phonons, permittivity and Born charges with their ground state (14 atoms, 4×4×4 k-mesh, 4×4×4 k-mesh for the field's response in a reduced basis): 65 s on 4 vCPUs (AMD EPYC)"}], "GGAs with dispersion forces": [{"method": "PBE+D3", "program": "our DFT code", "structure_from": "PBE+D3", "calculation": "the dielectric response", "qualified_as": {"refractive index": "of the electrons alone, at long wavelengths", "birefringence": "of the electrons alone, at long wavelengths; in size"}, "values": {"static permittivity": 9.09, "electronic permittivity": 3.45, "refractive index": 1.86, "birefringence": 0.0}, "vCPU_hours": 0.087, "longest_run": "Our DFT code, PBE+D3 DFPT Γ-point phonons, permittivity and Born charges with their ground state (14 atoms, 4×4×4 k-mesh, 4×4×4 k-mesh for the field's response in a reduced basis): 78 s on 4 vCPUs (Intel Xeon)"}, {"method": "revPBE+D3", "program": "our DFT code", "structure_from": "revPBE+D3", "calculation": "the dielectric response", "qualified_as": {"refractive index": "of the electrons alone, at long wavelengths", "birefringence": "of the electrons alone, at long wavelengths; in size"}, "values": {"static permittivity": 8.97, "electronic permittivity": 3.43, "refractive index": 1.85, "birefringence": 0.0}, "vCPU_hours": 0.074, "longest_run": "Our DFT code, revPBE+D3 DFPT Γ-point phonons, permittivity and Born charges with their ground state (14 atoms, 4×4×4 k-mesh, 4×4×4 k-mesh for the field's response in a reduced basis): 67 s on 4 vCPUs (AMD EPYC)"}], "meta-GGAs": [{"method": "r²SCAN", "program": "our DFT code", "structure_from": "r²SCAN", "calculation": "the dielectric response", "qualified_as": {"refractive index": "of the electrons alone, at long wavelengths", "birefringence": "of the electrons alone, at long wavelengths; in size"}, "values": {"static permittivity": 8.61, "electronic permittivity": 3.22, "refractive index": 1.8, "birefringence": 0.0}, "vCPU_hours": 0.23, "longest_run": "Our DFT code, r²SCAN DFPT Γ-point phonons, permittivity and Born charges with their ground state (14 atoms, 4×4×4 k-mesh, 4×4×4 k-mesh for the field's response in a reduced basis, 8×8×8 k-mesh for the sum of the electric susceptibility): 3.4 min on 4 vCPUs (AMD EPYC)"}, {"method": "r²SCAN", "program": "VASP 6.6.1", "structure_from": "r²SCAN", "calculation": "the dielectric response", "qualified_as": {"refractive index": "of the electrons alone, at long wavelengths", "birefringence": "of the electrons alone, at long wavelengths; in size"}, "notes": ["VASP calculated the response to a field from finite fields, and the vibrations at Γ from displacements in r²SCAN, for the crystal as our DFT code relaxed it."], "values": {"static permittivity": 8.44, "electronic permittivity": 3.2, "refractive index": 1.79, "birefringence": 0.0}}, {"method": "r²SCAN", "program": "our DFT code", "structure_from": "r²SCAN+rVV10", "calculation": "the dielectric response", "qualified_as": {"refractive index": "of the electrons alone, at long wavelengths", "birefringence": "of the electrons alone, at long wavelengths; in size"}, "values": {"electronic permittivity": 3.22, "refractive index": 1.79, "birefringence": 0.0}, "vCPU_hours": 0.37, "longest_run": "Our DFT code, r²SCAN+rVV10 finite-difference Γ-point phonons with their ground state (14 atoms, 4×4×4 k-mesh): 71 s on 16 vCPUs (AMD EPYC)", "time_is_shared_with": ["r²SCAN+rVV10"]}, {"method": "r²SCAN", "program": "our DFT code", "structure_from": "r²SCAN+D4", "calculation": "the dielectric response", "qualified_as": {"refractive index": "of the electrons alone, at long wavelengths", "birefringence": "of the electrons alone, at long wavelengths; in size"}, "values": {"electronic permittivity": 3.22, "refractive index": 1.79, "birefringence": 0.0}, "vCPU_hours": 0.13, "longest_run": "Our DFT code, r²SCAN DFPT permittivity and Born charges with their ground state (14 atoms, 4×4×4 k-mesh, 4×4×4 k-mesh for the field's response in a reduced basis): 71 s on 4 vCPUs (AMD EPYC)", "time_is_shared_with": ["r²SCAN+D4"]}, {"method": "r²SCAN+D3", "program": "our DFT code", "structure_from": "r²SCAN+D3", "calculation": "the dielectric response", "qualified_as": {"refractive index": "of the electrons alone, at long wavelengths", "birefringence": "of the electrons alone, at long wavelengths; in size"}, "values": {"static permittivity": 8.45, "electronic permittivity": 3.22, "refractive index": 1.79, "birefringence": 0.0}, "vCPU_hours": 0.18, "longest_run": "Our DFT code, r²SCAN+D3 DFPT Γ-point phonons, permittivity and Born charges with their ground state (14 atoms, 4×4×4 k-mesh, 4×4×4 k-mesh for the field's response in a reduced basis): 2.8 min on 4 vCPUs (AMD EPYC)"}, {"method": "r²SCAN+D4", "program": "our DFT code", "structure_from": "r²SCAN+D4", "calculation": "the dielectric response", "values": {"static permittivity": 8.48}, "vCPU_hours": 0.13, "longest_run": "Our DFT code, r²SCAN DFPT permittivity and Born charges with their ground state (14 atoms, 4×4×4 k-mesh, 4×4×4 k-mesh for the field's response in a reduced basis): 71 s on 4 vCPUs (AMD EPYC)", "time_is_shared_with": ["r²SCAN"]}, {"method": "r²SCAN+rVV10", "program": "our DFT code", "structure_from": "r²SCAN+rVV10", "calculation": "the dielectric response", "values": {"static permittivity": 8.48}, "vCPU_hours": 0.37, "longest_run": "Our DFT code, r²SCAN+rVV10 finite-difference Γ-point phonons with their ground state (14 atoms, 4×4×4 k-mesh): 71 s on 16 vCPUs (AMD EPYC)", "time_is_shared_with": ["r²SCAN"]}], "hybrid functionals": [{"method": "B3LYP", "program": "our DFT code", "structure_from": "B3LYP", "calculation": "the dielectric response", "qualified_as": {"refractive index": "of the electrons alone, at long wavelengths", "birefringence": "of the electrons alone, at long wavelengths; in size"}, "values": {"static permittivity": 8.95, "electronic permittivity": 3.13, "refractive index": 1.77, "birefringence": 0.0}, "vCPU_hours": 1.0, "longest_run": "Our DFT code, B3LYP DFPT Γ-point phonons with their ground state (14 atoms, 4×4×4 k-mesh): 1.9 min on 16 vCPUs (AMD EPYC)"}, {"method": "HSE06", "program": "our DFT code", "structure_from": "HSE06", "calculation": "the dielectric response", "qualified_as": {"refractive index": "of the electrons alone, at long wavelengths", "birefringence": "of the electrons alone, at long wavelengths; in size"}, "values": {"static permittivity": 8.59, "electronic permittivity": 3.13, "refractive index": 1.77, "birefringence": 0.0}, "vCPU_hours": 1.0, "longest_run": "Our DFT code, HSE06 DFPT Γ-point phonons with their ground state (14 atoms, 4×4×4 k-mesh): 2.9 min on 16 vCPUs (AMD EPYC)"}, {"method": "HSE06+D3", "program": "our DFT code", "structure_from": "HSE06+D3", "calculation": "the dielectric response", "qualified_as": {"refractive index": "of the electrons alone, at long wavelengths", "birefringence": "of the electrons alone, at long wavelengths; in size"}, "values": {"static permittivity": 8.22, "electronic permittivity": 3.12, "refractive index": 1.77, "birefringence": 0.0}, "vCPU_hours": 0.65, "longest_run": "Our DFT code, HSE06+D3 DFPT Γ-point phonons with their ground state (14 atoms, 4×4×4 k-mesh): 99 s on 16 vCPUs (AMD EPYC)"}, {"method": "HSEsol", "program": "our DFT code", "structure_from": "HSEsol", "calculation": "the dielectric response", "qualified_as": {"refractive index": "of the electrons alone, at long wavelengths", "birefringence": "of the electrons alone, at long wavelengths; in size"}, "values": {"static permittivity": 8.31, "electronic permittivity": 3.14, "refractive index": 1.77, "birefringence": 0.0}, "vCPU_hours": 1.2, "longest_run": "Our DFT code, HSEsol DFPT Γ-point phonons with their ground state (14 atoms, 4×4×4 k-mesh): 3.6 min on 16 vCPUs (Intel Xeon)"}, {"method": "PBE0", "program": "our DFT code", "structure_from": "PBE0", "calculation": "the dielectric response", "qualified_as": {"refractive index": "of the electrons alone, at long wavelengths", "birefringence": "of the electrons alone, at long wavelengths; in size"}, "values": {"static permittivity": 8.6, "electronic permittivity": 3.13, "refractive index": 1.77, "birefringence": 0.0}, "vCPU_hours": 1.5, "longest_run": "Our DFT code, PBE0 DFPT Γ-point phonons with their ground state (14 atoms, 4×4×4 k-mesh): 4.6 min on 16 vCPUs (AMD EPYC)"}, {"method": "r²SCAN with independent particles and HSE06's gap", "program": "our DFT code", "structure_from": "r²SCAN", "calculation": "an absorption spectrum", "values": {"electronic permittivity": 3.02}, "vCPU_hours": 0.089, "longest_run": "Our DFT code, r²SCAN single point with independent-particle optics (14 atoms, 5×5×5 k-mesh, 34 empty bands): 36 s on 4 vCPUs (AMD EPYC)", "time_is_shared_with": ["r²SCAN with independent particles and HSE06's gap, at 589 nm", "r²SCAN with independent particles and HSE06's gap, at long wavelengths"]}, {"method": "r²SCAN with independent particles and HSE06's gap, at 589 nm", "program": "our DFT code", "structure_from": "r²SCAN", "calculation": "an absorption spectrum", "qualified_as": {"birefringence": "in size"}, "values": {"refractive index": 1.75, "birefringence": 0.0}, "vCPU_hours": 0.089, "longest_run": "Our DFT code, r²SCAN single point with independent-particle optics (14 atoms, 5×5×5 k-mesh, 34 empty bands): 36 s on 4 vCPUs (AMD EPYC)", "time_is_shared_with": ["r²SCAN with independent particles and HSE06's gap", "r²SCAN with independent particles and HSE06's gap, at long wavelengths"]}, {"method": "r²SCAN with independent particles and HSE06's gap, at long wavelengths", "program": "our DFT code", "structure_from": "r²SCAN", "calculation": "an absorption spectrum", "qualified_as": {"birefringence": "in size"}, "values": {"refractive index": 1.74, "birefringence": 0.0}, "vCPU_hours": 0.089, "longest_run": "Our DFT code, r²SCAN single point with independent-particle optics (14 atoms, 5×5×5 k-mesh, 34 empty bands): 36 s on 4 vCPUs (AMD EPYC)", "time_is_shared_with": ["r²SCAN with independent particles and HSE06's gap", "r²SCAN with independent particles and HSE06's gap, at 589 nm"]}, {"method": "r²SCAN0", "program": "our DFT code", "structure_from": "r²SCAN0", "calculation": "the dielectric response", "qualified_as": {"refractive index": "of the electrons alone, at long wavelengths", "birefringence": "of the electrons alone, at long wavelengths; in size"}, "values": {"static permittivity": 8.16, "electronic permittivity": 3.02, "refractive index": 1.74, "birefringence": 0.0}, "vCPU_hours": 0.76, "longest_run": "Our DFT code, r²SCAN0 DFPT Γ-point phonons with their ground state (14 atoms, 4×4×4 k-mesh): 2.1 min on 16 vCPUs (AMD EPYC)"}, {"method": "r²SCANh", "program": "our DFT code", "structure_from": "r²SCANh", "calculation": "the dielectric response", "qualified_as": {"refractive index": "of the electrons alone, at long wavelengths", "birefringence": "of the electrons alone, at long wavelengths; in size"}, "values": {"static permittivity": 8.4, "electronic permittivity": 3.12, "refractive index": 1.77, "birefringence": 0.0}, "vCPU_hours": 1.4, "longest_run": "Our DFT code, r²SCANh DFPT Γ-point phonons with their ground state (14 atoms, 4×4×4 k-mesh): 4.5 min on 16 vCPUs (AMD EPYC)"}]}}